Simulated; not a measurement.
{"material": "amorphous SiO₂/largely crystalline HfO₂ with an oxide layer of 75% Ba and 25% Ga", "family": "dipole layers between amorphous silica and largely crystalline hafnia", "design": {"dopant": "Ba", "codopant": "Ga", "share": 25}, "added_cations_1e14_per_cm2": {"Ba": 5.44, "Ga": 1.81}, "method": "Learned potentials made this structure. NEP89 quenched the two films, and PET-MAD relaxed them, and then, with every mass set to 25 u, melted the middle of the stack at 5000 K, held it at 3200 K for 4.5 ps, cooled it to 1400 K in 9 ps and then to 100 K, and relaxed it. r²SCAN at 500 eV (PAW, Γ point, dipole correction) then relaxed it for up to 12 steps, towards 0.12 eV/Å. Atoms tagged 0 stayed where the potentials put them, and those tagged 2 moved as one body. The undoped stacks' and crystalline oxides' values were calculated beforehand in the DFT code, with the same PAW files. A threshold shift is the vacuum step of a blank, which is the same stack with a layer of HfO₂, less this stack's.", "check_against_measurements": "This method missed its check: for six elements, differences between mean shifts were 0.32 V off, where 0.25 was allowed and predicting no change gives 0.44. That supports a large change's direction, and not its size. The other quantities are unchecked. No measured shift was compared for Ba. No measured shift was compared for Ga.", "limits": "There is no silicon channel, gate metal or fixed charge, and the layer was put at the interface by hand. The potentials have no explicit long-range electrostatics. PET-MAD's energies favour large dipoles more than r²SCAN's do, so it probably exaggerates differences between layers. The slab's free faces can set its gap. The melt's height is fixed by an assumed volume for each oxide, which the added thickness mostly repeats.", "note": "This is one small glass. Its step scatters from glass to glass by 0.6 to 1.2 V, depending on the layer, so only the mean of many is a prediction. A state's shares are as the DFT code divides it among the atoms, and another division would give other shares.", "zero_of_the_shifts": "The blank only adds HfO₂ to HfO₂, which should shift nothing, yet its vacuum step lies 0.26 ± 0.05 V from that of the stack with no layer, for an unknown cause. So the zero of these shifts is unsure by about that much, and those from the blank were mostly more negative than the measured ones.", "threshold_shift_of_all_cells_V": {"mean": -0.986, "standard_error": 0.088, "cells": 128, "mean_from_the_stack_with_no_layer": -0.721}, "r2SCAN": {"vacuum_step_hafnia_less_silica_eV": -0.611, "slab_gap_eV": 3.978, "highest_filled_state_shares": {"O": 0.91, "Si": 0.01, "Hf": 0.03, "Ba": 0.05, "Ga": 0.0}, "lowest_empty_state_shares": {"O": 0.62, "Si": 0.1, "Hf": 0.05, "Ba": 0.19, "Ga": 0.03}, "threshold_shift_V": -0.982, "largest_force_left_eV_per_angstrom": 0.095, "dopants": {"Ba": {"effective_coordination_number": 5.31, "oxygen_bond_angstrom": 2.681, "share_of_its_oxygens_on_Si": 0.36, "share_of_its_oxygens_on_Hf": 0.75}, "Ga": {"effective_coordination_number": 3.84, "oxygen_bond_angstrom": 1.839, "share_of_its_oxygens_on_Si": 0.0, "share_of_its_oxygens_on_Hf": 1.0}}, "Si_O_Si_bridges": 44, "oxygens_on_one_Si": 8, "O_O_bonds": 0}, "structure_from_the_learned_potentials": {"cell_angstrom": [10.5, 10.5, 29.0], "elements": "O O O Si O Si O Si O O O Si Si O Si O Si O O Si O O O Si Si O O O Si Si O Si O Si O Si O Si O Si O O Si O Si O O O O Si O O O O O O O O O O Si O Si O Si O O O O O Si O O O O O Hf O Hf Hf Hf Hf O O O O Hf O O Hf O O Hf O O Hf O O Hf O O O Hf O O O O Hf O Hf Hf O O O Hf O Hf O Hf O Hf O O Hf O O O O O O O O O O Hf Hf O Hf O Hf O O Hf O Ba Ga O O O Ba O Ba Ba Ga O Ba O O O O Ba", "tags": "00010110010111000001011011011100011010101001101101001010110000110101000111112111221121212222221222112111212122122211121211122221211211212212211211111111111111111", "positions_angstrom": [[5.747, 2.725, 7.441], [1.735, 3.892, 5.472], [0.318, 4.396, 7.619], [6.505, 2.736, 8.866], [6.294, 5.914, 7.301], [4.69, 2.059, 11.266], [1.451, 3.802, 9.973], [0.259, 4.372, 5.991], [9.318, 0.576, 5.21], [8.117, 5.313, 12.259], [5.131, 6.697, 5.205], [9.604, 8.881, 10.673], [0.596, 4.928, 9.153], [0.918, 1.857, 11.75], [8.843, 1.992, 5.871], [10.344, 5.91, 5.588], [7.461, 5.685, 8.403], [9.013, 8.357, 5.85], [1.593, 8.544, 7.575], [6.987, 10.198, 9.89], [6.5, 4.325, 5.25], [5.817, 9.184, 9.378], [10.011, 10.07, 11.748], [5.953, 2.95, 5.852], [1.674, 7.915, 9.052], [3.88, 7.171, 16.013], [3.918, 0.04, 8.437], [9.776, 5.274, 10.06], [8.591, 6.034, 10.938], [4.33, 9.001, 8.757], [9.634, 3.344, 5.381], [9.035, 6.769, 6.052], [1.346, 0.962, 8.243], [1.804, 3.314, 11.514], [5.948, 2.134, 12.428], [6.416, 5.857, 5.672], [0.541, 8.654, 9.944], [2.049, 9.017, 6.092], [7.054, 1.179, 9.162], [10.226, 0.905, 8.274], [7.386, 6.376, 9.864], [4.352, 7.884, 7.544], [3.193, 3.701, 6.2], [1.473, 6.32, 9.056], [2.75, 8.2, 15.515], [0.735, 9.336, 5.234], [3.122, 8.38, 9.726], [3.417, 3.001, 11.711], [9.304, 1.963, 7.44], [7.22, 1.071, 12.573], [8.743, 6.346, 7.625], [9.842, 10.011, 7.547], [1.404, 4.332, 12.62], [4.4, 3.028, 5.287], [8.387, 9.36, 9.721], [3.531, 5.275, 6.681], [5.4, 2.917, 10.04], [4.177, 0.577, 11.176], [7.236, 1.981, 5.536], [2.794, 10.474, 6.199], [9.833, 9.723, 5.947], [7.792, 6.409, 5.097], [9.971, 1.19, 11.39], [8.648, 1.794, 12.121], [3.943, 6.858, 6.307], [9.801, 1.22, 9.79], [7.516, 4.09, 8.72], [9.242, 7.496, 11.416], [2.828, 7.73, 5.494], [3.059, 2.506, 7.322], [2.815, 0.906, 7.552], [6.908, 10.377, 11.509], [2.242, 8.336, 20.138], [2.764, 0.922, 19.461], [8.762, 7.618, 15.154], [0.547, 10.3, 14.688], [0.514, 5.749, 23.473], [6.287, 2.579, 15.392], [7.534, 1.289, 15.944], [0.748, 1.985, 19.493], [2.265, 8.413, 22.368], [7.513, 5.75, 23.473], [9.466, 2.218, 15.679], [4.02, 4.433, 15.468], [7.515, 7.002, 21.889], [1.452, 1.126, 17.371], [9.263, 8.413, 22.371], [3.039, 6.138, 18.455], [7.512, 4.278, 22.085], [5.761, 3.162, 22.375], [0.513, 9.528, 22.085], [9.262, 4.602, 23.9], [7.515, 0.497, 23.479], [7.511, 1.751, 21.897], [0.282, 3.428, 18.206], [0.514, 0.496, 23.479], [5.768, 9.85, 23.9], [2.264, 4.6, 23.902], [4.472, 5.428, 17.075], [2.181, 3.24, 20.254], [7.516, 9.53, 22.081], [4.174, 3.536, 18.021], [7.313, 6.836, 19.796], [1.889, 8.902, 16.772], [5.758, 1.794, 23.851], [7.788, 0.033, 19.321], [2.262, 7.042, 23.84], [9.235, 9.268, 18.677], [5.763, 7.045, 23.842], [4.012, 5.749, 23.471], [4.084, 2.503, 19.668], [4.01, 4.276, 22.082], [9.261, 9.848, 23.903], [9.265, 1.792, 23.851], [10.401, 8.639, 15.686], [7.388, 8.133, 18.109], [5.978, 9.743, 18.567], [2.261, 1.79, 23.853], [8.216, 6.488, 16.835], [5.761, 4.604, 23.897], [2.162, 9.761, 18.627], [5.572, 6.088, 19.06], [9.205, 4.941, 16.125], [2.261, 3.159, 22.377], [0.513, 7.001, 21.887], [4.014, 7.002, 21.887], [2.266, 9.847, 23.898], [10.021, 7.722, 17.522], [9.266, 7.043, 23.845], [8.426, 5.635, 18.708], [9.316, 10.187, 16.735], [0.513, 1.749, 21.895], [5.466, 1.062, 19.111], [7.872, 2.45, 17.775], [9.261, 3.161, 22.376], [4.017, 7.305, 19.687], [4.01, 1.75, 21.895], [5.766, 8.413, 22.368], [0.279, 10.367, 19.312], [4.016, 0.497, 23.478], [4.018, 9.529, 22.084], [9.083, 8.025, 20.232], [7.448, 2.003, 19.71], [0.513, 4.276, 22.085], [2.327, 9.876, 12.394], [0.195, 0.927, 16.079], [5.837, 8.379, 20.26], [9.312, 2.634, 20.23], [5.905, 3.21, 20.314], [10.268, 5.507, 13.834], [6.364, 6.027, 16.249], [0.587, 5.825, 19.445], [3.786, 2.054, 15.977], [9.329, 3.447, 17.138], [4.111, 8.955, 18.406], [6.006, 4.482, 13.848], [1.409, 7.569, 14.737], [6.266, 10.355, 16.663], [3.52, 9.287, 14.581], [7.372, 0.426, 14.038], [6.018, 8.534, 14.883]]}, "structure_after_r2SCAN": {"cell_angstrom": [10.5, 10.5, 29.0], "elements": "O O O Si O Si O Si O O O Si Si O Si O Si O O Si O O O Si Si O O O Si Si O Si O Si O Si O Si O Si O O Si O Si O O O O Si O O O O O O O O O O Si O Si O Si O O O O O Si O O O O O Hf O Hf Hf Hf Hf O O O O Hf O O Hf O O Hf O O Hf O O Hf O O O Hf O O O O Hf O Hf Hf O O O Hf O Hf O Hf O Hf O O Hf O O O O O O O O O O Hf Hf O Hf O Hf O O Hf O Ba Ga O O O Ba O Ba Ba Ga O Ba O O O O Ba", "tags": "00010110010111000001011011011100011010101001101101001010110000110101000111112111221121212222221222112111212122122211121211122221211211212212211211111111111111111", "positions_angstrom": [[5.747, 2.725, 7.441], [1.735, 3.892, 5.472], [0.318, 4.396, 7.619], [6.463, 2.789, 8.883], [6.294, 5.914, 7.301], [4.651, 2.244, 11.241], [1.459, 3.87, 9.945], [0.259, 4.372, 5.991], [9.318, 0.576, 5.21], [8.234, 5.413, 12.266], [5.131, 6.697, 5.205], [9.579, 8.99, 10.669], [0.592, 4.974, 9.133], [0.88, 1.984, 11.72], [8.843, 1.992, 5.871], [10.344, 5.91, 5.588], [7.461, 5.685, 8.403], [9.013, 8.357, 5.85], [1.593, 8.544, 7.575], [6.915, 10.276, 9.974], [6.5, 4.325, 5.25], [5.778, 9.212, 9.459], [9.965, 10.175, 11.748], [5.953, 2.95, 5.852], [1.646, 7.968, 9.069], [3.834, 7.839, 15.884], [3.918, 0.04, 8.437], [9.767, 5.324, 10.01], [8.633, 6.103, 10.913], [4.321, 9.004, 8.771], [9.634, 3.344, 5.381], [9.035, 6.769, 6.052], [1.346, 0.962, 8.243], [1.746, 3.438, 11.512], [5.925, 2.374, 12.347], [6.416, 5.857, 5.672], [0.512, 8.757, 9.918], [2.049, 9.017, 6.092], [6.981, 1.244, 9.225], [10.226, 0.905, 8.274], [7.391, 6.396, 9.857], [4.352, 7.884, 7.544], [3.193, 3.701, 6.2], [1.445, 6.376, 9.053], [2.697, 8.854, 15.401], [0.735, 9.336, 5.234], [3.103, 8.397, 9.728], [3.354, 3.131, 11.73], [9.304, 1.963, 7.44], [7.2, 1.345, 12.514], [8.743, 6.346, 7.625], [9.842, 10.011, 7.547], [1.299, 4.496, 12.565], [4.4, 3.028, 5.287], [8.323, 9.452, 9.763], [3.531, 5.275, 6.681], [5.313, 3.085, 9.978], [4.2, 0.749, 11.106], [7.236, 1.981, 5.536], [2.794, 10.474, 6.199], [9.833, 9.723, 5.947], [7.792, 6.409, 5.097], [9.947, 1.295, 11.373], [8.618, 1.991, 11.971], [3.943, 6.858, 6.307], [9.814, 1.24, 9.772], [7.516, 4.09, 8.72], [9.262, 7.577, 11.377], [2.828, 7.73, 5.494], [3.059, 2.506, 7.322], [2.815, 0.906, 7.552], [6.875, 10.522, 11.589], [2.215, 9.29, 19.944], [2.65, 1.854, 19.242], [8.752, 8.217, 14.982], [0.432, 10.861, 14.348], [0.463, 6.715, 23.32], [6.511, 3.285, 15.091], [7.66, 1.976, 15.778], [0.682, 2.821, 19.566], [2.214, 9.379, 22.215], [7.462, 6.716, 23.32], [9.612, 2.935, 15.467], [4.106, 5.148, 15.354], [7.463, 7.968, 21.736], [1.773, 1.622, 16.766], [9.212, 9.379, 22.218], [3.017, 6.956, 18.358], [7.46, 5.244, 21.932], [5.709, 4.128, 22.222], [0.461, 10.494, 21.932], [9.211, 5.568, 23.747], [7.464, 1.463, 23.326], [7.46, 2.717, 21.744], [0.384, 4.018, 18.04], [0.462, 1.462, 23.326], [5.717, 10.816, 23.747], [2.212, 5.566, 23.749], [4.485, 6.184, 16.966], [2.144, 4.158, 20.14], [7.465, 10.496, 21.928], [4.174, 4.342, 17.888], [7.262, 7.758, 19.655], [1.766, 9.452, 16.634], [5.707, 2.76, 23.698], [7.785, 0.918, 19.144], [2.21, 8.008, 23.687], [9.204, 10.12, 18.466], [5.712, 8.011, 23.689], [3.961, 6.715, 23.318], [4.024, 3.372, 19.548], [3.959, 5.242, 21.929], [9.21, 10.814, 23.75], [9.214, 2.758, 23.698], [10.358, 9.28, 15.478], [7.35, 8.998, 17.926], [5.958, 10.634, 18.439], [2.21, 2.756, 23.7], [8.233, 7.198, 16.741], [5.71, 5.57, 23.744], [2.15, 10.68, 18.306], [5.542, 7.015, 18.905], [9.296, 5.665, 16.121], [2.21, 4.125, 22.224], [0.462, 7.967, 21.734], [3.962, 7.968, 21.734], [2.215, 10.813, 23.745], [9.923, 8.482, 17.377], [9.214, 8.009, 23.692], [8.382, 6.494, 18.664], [9.366, 10.934, 16.487], [0.462, 2.715, 21.742], [5.424, 1.931, 19.016], [7.92, 3.203, 17.593], [9.21, 4.127, 22.223], [3.945, 8.228, 19.505], [3.959, 2.716, 21.742], [5.715, 9.379, 22.215], [0.247, 11.32, 18.988], [3.964, 1.463, 23.325], [3.967, 10.495, 21.931], [9.047, 8.973, 20.074], [7.398, 2.892, 19.549], [0.462, 5.242, 21.932], [2.283, 10.136, 12.332], [0.323, 1.578, 15.706], [5.773, 9.31, 20.103], [9.24, 3.601, 20.097], [5.866, 4.112, 20.155], [10.381, 5.95, 13.808], [6.378, 6.743, 16.146], [0.566, 6.685, 19.296], [4.006, 2.715, 15.846], [9.443, 4.084, 16.973], [4.081, 9.861, 18.163], [6.005, 5.177, 13.695], [1.42, 8.21, 14.519], [6.241, 11.237, 16.54], [3.491, 9.978, 14.536], [7.43, 0.86, 14.02], [5.982, 9.217, 14.895]]}, "run_times": ["melt and quench of 2 cells with the learned potential PET-MAD, 64 runs (161 atoms): 2,061 to 5,702 s each on 4 vCPUs (AMD EPYC, Intel Xeon).", "r²SCAN relaxation, 128 runs (161 atoms): 118 to 1,322 s each on 16 vCPUs (AMD EPYC, Intel Xeon).", "HSE06 single point, 4 runs (161 atoms): 533 to 965 s each on 16 vCPUs (AMD EPYC, Intel Xeon)."]}